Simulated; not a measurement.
{"formula": "Na4Ni5(PO4)2(P2O7)2", "space_group": "P2_1/c", "property": "Bader charges", "method": {"name": "r²SCAN+U (U = 2.4 eV on Ni), with Bader's analysis of the density", "program": "our DFT code", "known_error": "In our tests on over 100 crystals, our DFT code's and VASP's mean charges of an element differed by 0.01 e in the median, and by about 0.3 e at most, in perchlorates, where our DFT code's match a calculation with all the electrons."}, "notes": ["Sites are numbered by element in the order of the structure's list, and are given only where an element's atoms differ by 0.05 e or more.", "A Bader charge is not an oxidation state: in a salt it's usually smaller, and in an alloy it also counts how the atoms share the space.", "Our own script averages the atoms' charges, and gives any maximum of the density on a bond between two like atoms of a non-metal or metalloid to those atoms.", "The remaining notes are on the crystal's structure and ground state.", "In our tests on oxides of divalent Mn or Ni, the gap in r²SCAN with a U was mostly too narrow, by up to 1.8 eV.", "r²SCAN+U can choose the wrong magnetic order, or give one to a crystal that really has none."], "caution": "The crystal's structure or ground state is in some doubt; see the notes after the results.", "structure": {"cell": {"a": 12.529, "b": 6.59, "c": 10.564, "beta": 103.81}, "sites": [["Na", "4e", 0.1583, 0.0905, 0.5437], ["Na", "4e", 0.3512, 0.5189, 0.8624], ["Ni", "2a", 0, 0, 0], ["Ni", "4e", 0.1331, 0.7395, 0.2821], ["Ni", "4e", 0.3325, 0.5095, 0.3036], ["P", "4e", 0.0851, 0.2359, 0.2739], ["P", "4e", 0.2557, 0.6125, 0.567], ["P", "4e", 0.4177, 0.2029, 0.0907], ["O", "4e", 0.001, 0.2133, 0.1392], ["O", "4e", 0.0062, 0.2298, 0.8662], ["O", "4e", 0.1555, 0.048, 0.3195], ["O", "4e", 0.1596, 0.0809, 0.766], ["O", "4e", 0.167, 0.0453, 0.0471], ["O", "4e", 0.2421, 0.7251, 0.1655], ["O", "4e", 0.2692, 0.7046, 0.4383], ["O", "4e", 0.3558, 0.1275, 0.6395], ["O", "4e", 0.3704, 0.509, 0.6356], ["O", "4e", 0.3908, 0.2013, 0.9421], ["O", "4e", 0.4615, 0.6995, 0.3443]], "relaxed_in": "r²SCAN+U (U = 2.4 eV on Ni)", "starting_structure": "a calculated one from the Materials Project"}, "values": {"mean_charges_e": {"Na": 0.9, "Ni": 1.42, "P": 3.87, "O": -1.54}, "charges_of_unlike_sites_e": {"Ni1": 1.43, "Ni2": 1.39, "Ni3": 1.44, "O1": -1.51, "O2": -1.51, "O3": -1.55, "O4": -1.53, "O5": -1.54, "O6": -1.53, "O7": -1.53, "O8": -1.55, "O9": -1.61, "O10": -1.55, "O11": -1.54}, "mean_basin_volumes_Å3": {"Na": 8.7, "Ni": 9.1, "P": 2.8, "O": 14.7}}, "ground_state": {"method": "r²SCAN+U", "program": "our DFT code", "energy_above_hull_meV_per_atom": 0, "magnetic_order": "ferrimagnetic", "kind_of_order_is_decided_in_this_method": false}, "notes_on_the_results": {"notes": ["The remaining notes are on the crystal's structure and ground state.", "The magnetic order is undecided, since the lowest states are too close to rank with confidence.", "The gap depends on the order: in r²SCAN+U and on the same k-points, another state, with opposed spins and no net moment, has a gap that is 0.10 eV wider."]}, "run_times": {"this_property": ["Our DFT code, r²SCAN+U single point with Bader charges (74 atoms, 48 k-points, spin-polarised): 8.6 min on 16 vCPUs (AMD EPYC)."]}}